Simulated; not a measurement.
{"series": "Permittivity and gap: anatase TiO₂ with n times 1 Er for Ti and 1 interstitial H, in the lowest arrangement found, stress-free", "what_changes": "the share", "about": "These values are gathered from the members' own records, and the series may have further members that aren't given here. A pair of members is compared in the methods that have both. The methods disagree on it if two put it in opposite orders, each by more than any stated margin, and it's otherwise too close to tell if one is within that margin. Signs are counted likewise. A percentage is null where the mean size is within the margin. Agreement between methods doesn't show that they're right.", "quantities": [{"quantity": "1000 over the mean static permittivity", "methods_and_checks": [{"for": ["n = 0"], "about": "DFT in VASP at 0 K, in small ordered cells, from structures that the learned potential PET-MAD proposed. Each functional has its own relaxations. A ferroelectric cell's permittivity is that of one frozen domain. So a dopant or strain that makes it more polar can lower it here, and yet raise it at room temperature, by bringing the Curie point nearer. No such permittivity has a check against measurements. Of the checks against measurements that bear on such cells, r²SCAN+rVV10 passed 1 and missed 2, as the members' records say."}, {"for": ["n = 1 in 16 formula units, Ti₁₅ErHO₃₂", "n = 1 in 8 formula units, Ti₇ErHO₁₆"], "about": "DFT in VASP at 0 K, in small ordered cells, from structures that the learned potential PET-MAD proposed. Each functional has its own relaxations. A ferroelectric cell's permittivity is that of one frozen domain. So a dopant or strain that makes it more polar can lower it here, and yet raise it at room temperature, by bringing the Curie point nearer. No such permittivity has a check against measurements. Of the checks against measurements that bear on such cells, r²SCAN+rVV10 passed 1 and missed 3, as the members' records say. It missed the check of changes with doping and alloying. A doped cell is one arrangement in one shape of cell, either of which can decide the sign of a change."}], "members": [{"member": "n = 0", "r²SCAN+rVV10": 21.0, "PBEsol": 19.3, "LDA": 22.4}, {"member": "n = 1 in 16 formula units, Ti₁₅ErHO₃₂", "note": "Its own record lists a doubt.", "r²SCAN+rVV10": 22.0, "PBEsol": 20.5, "LDA": 21.5}, {"member": "n = 1 in 8 formula units, Ti₇ErHO₁₆", "note": "By formal charges, its ions' shifts give a polarisation in µC/cm² of 5.4 in r²SCAN+rVV10, 5.5 in PBEsol and 5.1 in the LDA. Its own record lists a doubt.", "r²SCAN+rVV10": 17.0, "PBEsol": 16.0, "LDA": 28.5}], "agreement": {"margin": 0.4, "all methods": {"on_each_member's_sign": {"agree": 3, "disagree": 0}, "on_each_pair's_order": {"agree": 0, "disagree": 3}}, "PBEsol against r²SCAN+rVV10": {"on_each_member's_sign": {"agree": 3, "disagree": 0}, "on_each_pair's_order": {"agree": 3, "disagree": 0}, "mean_difference": -1.4, "mean_absolute_difference_as_percent_of_the_mean_size": 7.0, "mean_absolute_difference_in_changes_between_members_as_percent_of_their_mean_size": 14.0}, "LDA against r²SCAN+rVV10": {"on_each_member's_sign": {"agree": 3, "disagree": 0}, "on_each_pair's_order": {"agree": 0, "disagree": 3}, "mean_difference": 4.13, "mean_absolute_difference_as_percent_of_the_mean_size": 22.3, "mean_absolute_difference_in_changes_between_members_as_percent_of_their_mean_size": 240.0}}}, {"quantity": "the permittivity between fields of ±1 MV/cm along the most polarisable axis", "methods_and_checks": [{"for": ["n = 0"], "about": "DFT in VASP at 0 K, in small ordered cells, from structures that the learned potential PET-MAD proposed. Each functional has its own relaxations. Of the checks against measurements that bear on such cells, r²SCAN+rVV10 passed none and missed 1, as the members' records say."}, {"for": ["n = 1 in 16 formula units, Ti₁₅ErHO₃₂", "n = 1 in 8 formula units, Ti₇ErHO₁₆"], "about": "DFT in VASP at 0 K, in small ordered cells, from structures that the learned potential PET-MAD proposed. Each functional has its own relaxations. Of the checks against measurements that bear on such cells, r²SCAN+rVV10 passed none and missed 1, as the members' records say. A doped cell is one arrangement in one shape of cell, either of which can decide the sign of a change."}], "members": [{"member": "n = 0", "r²SCAN+rVV10": 57.3, "PBEsol": 62.6, "LDA": 53.1}, {"member": "n = 1 in 16 formula units, Ti₁₅ErHO₃₂", "note": "Its own record lists a doubt.", "r²SCAN+rVV10": 53.8, "PBEsol": 59.1, "LDA": 50.7}, {"member": "n = 1 in 8 formula units, Ti₇ErHO₁₆", "note": "Its own record lists a doubt.", "r²SCAN+rVV10": 74.2, "PBEsol": 79.3, "LDA": 46.0}], "agreement": {"margin": 1.6, "all methods": {"on_each_member's_sign": {"agree": 3, "disagree": 0}, "on_each_pair's_order": {"agree": 1, "disagree": 2}}, "PBEsol against r²SCAN+rVV10": {"on_each_member's_sign": {"agree": 3, "disagree": 0}, "on_each_pair's_order": {"agree": 3, "disagree": 0}, "mean_difference": 5.23, "mean_absolute_difference_as_percent_of_the_mean_size": 8.5, "mean_absolute_difference_in_changes_between_members_as_percent_of_their_mean_size": 1.0}, "LDA against r²SCAN+rVV10": {"on_each_member's_sign": {"agree": 3, "disagree": 0}, "on_each_pair's_order": {"agree": 1, "disagree": 2}, "mean_difference": -11.8, "mean_absolute_difference_as_percent_of_the_mean_size": 19.2, "mean_absolute_difference_in_changes_between_members_as_percent_of_their_mean_size": 123.0}}}, {"quantity": "the gap, in eV", "methods_and_checks": [{"for": ["n = 0"], "about": "DFT in VASP at 0 K, in small ordered cells, from structures that the learned potential PET-MAD proposed. Each functional has its own relaxations, but for the hybrids and any G₀W₀, which are on the r²SCAN+rVV10 structures. Of the checks against measurements that bear on such cells, HSE06 passed 1 and missed none, as the members' records say."}, {"for": ["n = 1 in 16 formula units, Ti₁₅ErHO₃₂", "n = 1 in 8 formula units, Ti₇ErHO₁₆"], "about": "DFT in VASP at 0 K, in small ordered cells, from structures that the learned potential PET-MAD proposed. Each functional has its own relaxations, but for the hybrids and any G₀W₀, which are on the r²SCAN+rVV10 structures. Of the checks against measurements that bear on such cells, HSE06 passed 1 and missed none, as the members' records say. A doped cell is one arrangement in one shape of cell, either of which can decide the sign of a change."}], "members": [{"member": "n = 0", "r²SCAN+rVV10": 2.55, "PBEsol": 2.14, "LDA": 2.11, "HSE06": 3.69, "dielectric-dependent hybrid": 3.5, "G₀W₀": 3.91}, {"member": "n = 1 in 16 formula units, Ti₁₅ErHO₃₂", "note": "Its own record lists a doubt.", "r²SCAN+rVV10": 2.57, "PBEsol": 2.19, "LDA": 2.17, "HSE06": 3.73, "dielectric-dependent hybrid": 3.62}, {"member": "n = 1 in 8 formula units, Ti₇ErHO₁₆", "note": "Its own record lists a doubt.", "r²SCAN+rVV10": 2.59, "PBEsol": 2.19, "LDA": 2.25, "HSE06": 3.75, "dielectric-dependent hybrid": 3.72}], "agreement": {"margin": 0.02, "all methods": {"on_each_member's_sign": {"agree": 3, "disagree": 0}, "on_each_pair's_order": {"agree": 1, "disagree": 0, "too_close_to_tell": 2}}, "PBEsol against r²SCAN+rVV10": {"on_each_member's_sign": {"agree": 3, "disagree": 0}, "on_each_pair's_order": {"agree": 1, "disagree": 0, "too_close_to_tell": 2}, "mean_difference": -0.397, "mean_absolute_difference_as_percent_of_the_mean_size": 15.4, "mean_absolute_difference_in_changes_between_members_as_percent_of_their_mean_size": 75.0}, "LDA against r²SCAN+rVV10": {"on_each_member's_sign": {"agree": 3, "disagree": 0}, "on_each_pair's_order": {"agree": 1, "disagree": 0, "too_close_to_tell": 2}, "mean_difference": -0.393, "mean_absolute_difference_as_percent_of_the_mean_size": 15.3, "mean_absolute_difference_in_changes_between_members_as_percent_of_their_mean_size": 250.0}, "HSE06 against r²SCAN+rVV10": {"on_each_member's_sign": {"agree": 3, "disagree": 0}, "on_each_pair's_order": {"agree": 1, "disagree": 0, "too_close_to_tell": 2}, "mean_difference": 1.15, "mean_absolute_difference_as_percent_of_the_mean_size": 44.9, "mean_absolute_difference_in_changes_between_members_as_percent_of_their_mean_size": 50.0}, "dielectric-dependent hybrid against r²SCAN+rVV10": {"on_each_member's_sign": {"agree": 3, "disagree": 0}, "on_each_pair's_order": {"agree": 1, "disagree": 0, "too_close_to_tell": 2}, "mean_difference": 1.04, "mean_absolute_difference_as_percent_of_the_mean_size": 40.6, "mean_absolute_difference_in_changes_between_members_as_percent_of_their_mean_size": 450.0}}}]}